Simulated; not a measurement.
{"formula": "SrMn2Sb2", "space_group": "P-3m1", "property": "relaxed structure and formation energy", "method": {"name": "r²SCAN+rVV10", "program": "dft", "known_error": "On compounds with a large volume per atom in our tests, it missed measured formation enthalpies by 0.06 eV per atom and volumes by 1.7% on average. Its competing phases and elements may have used one too. Put on one zero, their energies agreed within 0.13 meV per atom in nine of ten, but about one magnetic run in fifty ended in another state."}, "notes": ["A learned potential took the relaxation's first steps, and DFT finished it. No distortion of lower symmetry was looked for, except any that an order of spins or orbitals brings, so the crystal may be unstable against one.", "The values with spin–orbit coupling rest on a further run, with no atom moved and the spins started along c. All the others leave it out.", "The hull is built from a list of measured and predicted phases of these elements, in the same method. Most of those were relaxed by a learned potential and then loosely by DFT, which in a few left the potential's cell as it was.", "In our tests the cohesive energies of 22 transition metals missed by 0.4 eV per atom on average, and a compound carries its elements' errors in proportion.", "Without a U, the gap in r²SCAN+rVV10 of a compound with moments on an open d shell can be several times too narrow.", "With spin–orbit coupling a gap in r²SCAN+rVV10 is usually too narrow, so it needn't be nearer the real one than the gap without.", "r²SCAN+rVV10 can choose the wrong magnetic order, or give one to a crystal that really has none."], "values": {"formation_energy_eV_per_atom": -0.662, "energy_above_hull_meV_per_atom": 0, "cohesive_energy_eV_per_atom": 3.55, "band_gap_eV": 0.38, "gap_is_direct": false, "least_direct_gap_eV": 1.24, "density_g_per_cm3": 5.27, "volume_Å3_per_atom": 27.79, "magnetic_order": "antiferromagnetic", "kind_of_order_is_decided_in_this_method": true, "net_moment_μB_per_formula_unit": 0.0, "formation_energy_with_spin_orbit_eV_per_atom": -0.661, "band_gap_with_spin_orbit_eV": 0.26, "dimensions_of_bonding": 3, "is_polar": false, "nearest_neighbours_Å": {"Mn–Sb": 2.71, "Sr–Sb": 3.34}, "neighbours": {"Sr": "6 Sb at 3.34 Å [octahedron, angles 86 to 94°]", "Mn": "4 Sb (1 at 2.71 and 3 at 2.78 Å) and 3 Mn at 3.19 Å", "Sb": "4 Mn (1 at 2.71 and 3 at 2.78 Å) and 3 Sr at 3.34 Å"}, "shortest_distances_of_other_pairs_Å": {"Sr–Mn": 3.96}, "lowest_mixture_of_other_formulas": [{"formula": "SrMnSb2", "space_group": "Pnma", "share_of_atoms": 0.8, "formation_energy_eV_per_atom": -0.763, "structure_is_from": "the Materials Project"}, {"formula": "Mn", "share_of_atoms": 0.2}], "energy_above_that_mixture_meV_per_atom": -52}, "structure": {"cell": {"a": 4.563, "c": 7.708}, "sites": [["Sr", "1a", 0, 0, 0], ["Mn", "2d", "1/3", "2/3", 0.3828], ["Sb", "2d", "1/3", "2/3", 0.7342]], "relaxed_in": "r²SCAN+rVV10", "before_relaxation": {"source": "a calculated one from the Materials Project", "space_group": "P-3m1", "cell": {"a": 4.555, "c": 7.896}, "sites": [["Sr", "1a", 0, 0, 0], ["Mn", "2d", "1/3", "2/3", 0.3798], ["Sb", "2d", "1/3", "2/3", 0.7318]]}}, "measured": ["The measured magnetic order is antiferromagnetic, from magnetic susceptibility and heat capacity, on a single crystal, at low temperature (Sangeetha et al., arXiv:1710.05976, 2017).", "The measured Néel temperature is 110 K, from magnetic susceptibility and heat capacity, on a single crystal (Sangeetha et al., arXiv:1710.05976, 2017).", "The measured direction of the moments is in the basal plane, from the magnetic susceptibility's anisotropy, on a single crystal (Sangeetha et al., arXiv:1710.05976, 2017).", "The measured Debye temperature is 242 K, neglecting any spin-wave contribution, from the low-temperature heat capacity, on a single crystal (Sangeetha et al., arXiv:1710.05976, 2017).", "A real order can be non-collinear, or repeat over a longer distance than any of the few arrangements that are calculated."], "notes_on_the_results": {"notes": ["The formation energy is relative to fcc Sr (ferromagnetic in r²SCAN+rVV10, unlike the real metal; the moments lower it by about 8 meV per atom), antiferromagnetic δ-Mn (lower in r²SCAN+rVV10 than its usual form) and rhombohedral Sb.", "Learned potentials relaxed some other structures of this formula and put them higher, and DFT didn't calculate them. The nearest is in space group I4/mmm, and is estimated to lie about 60 meV per atom higher.", "The relaxed crystal is itself among the listed phases, one from the Materials Project, and the Materials Project or the COD lists a sample in its space group.", "The band gap is indirect, from Γ to M. The least direct gap lies at a point near k = (0.08, 0.01, 0.01). Here k is in the reciprocal axes of the conventional cell."]}, "run_times": {"relaxation_and_ground_state": ["r²SCAN+rVV10 single point, 8 runs (5 atoms, spin-polarised): from 7 s (75 k-points) to 17 s (384 k-points) on 4 vCPUs (AMD EPYC), summing to 98 s.", "r²SCAN+rVV10 single point, 10 runs (spin-polarised): from 5 s (10 atoms, 225 k-points, light settings) to 28 s (20 atoms, 144 k-points, light settings) on 16 vCPUs, summing to 1.9 min.", "r²SCAN+rVV10 relaxation, 3 runs (spin-polarised, 5 steps): from 8 s (10 atoms, 98 k-points) to 11 s (5 atoms, 196 k-points) on 16 vCPUs (AMD EPYC), summing to 29 s.", "r²SCAN+rVV10 single point with band energies (5 atoms, 384 k-points, bands at 117 k-points, spin-polarised): 12 s on 16 vCPUs (AMD EPYC).", "r²SCAN+rVV10 single point with band energies, 2 runs (5 atoms, 384 k-points, spin-polarised): 21 s (bands at 30 k-points) and 22 s (bands at 19 k-points) on 4 vCPUs (AMD EPYC).", "r²SCAN+rVV10+SOC single point with band energies (5 atoms, 144 k-points, bands at 11 k-points): 74 s on 4 vCPUs (AMD EPYC).", "r²SCAN+rVV10+SOC single point with band energies (5 atoms, 144 k-points, with a search for the band edges over many further k-points): 59 s on 16 vCPUs (AMD EPYC).", "Together these used 72 vCPU-minutes."]}}